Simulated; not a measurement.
{"formula": "ZnNi4O5", "space_group": "Immm", "property": "Bader charges", "method": {"name": "r²SCAN+U (U = 2.4 eV on Ni), with Bader's analysis of the density", "program": "our DFT code", "known_error": "In our tests on over 100 crystals, our DFT code's and VASP's mean charges of an element differed by 0.01 e in the median, and by about 0.3 e at most, in perchlorates, where our DFT code's match a calculation with all the electrons."}, "notes": ["A Bader charge is not an oxidation state: in a salt it's usually smaller, and in an alloy it also counts how the atoms share the space.", "Our own script averages the atoms' charges, and gives any maximum of the density on a bond between two like atoms of a non-metal or metalloid to those atoms.", "The remaining notes are on the crystal's structure and ground state.", "In our tests on oxides of divalent Mn or Ni, the gap in r²SCAN with a U was mostly too narrow, by up to 1.8 eV.", "r²SCAN+U can choose the wrong magnetic order, or give one to a crystal that really has none."], "values": {"mean_charges_e": {"Zn": 1.35, "Ni": 1.29, "O": -1.3}, "mean_basin_volumes_Å3": {"Zn": 8.2, "Ni": 8.4, "O": 10.2}}, "structure": {"cell": {"a": 2.974, "b": 4.195, "c": 14.848}, "sites": [["Zn", "2a", 0, 0, 0], ["Ni", "4i", 0, 0, 0.2008], ["Ni", "4i", 0, 0, 0.3994], ["O", "2d", 0.5, 0, 0.5], ["O", "4j", 0.5, 0, 0.102], ["O", "4j", 0.5, 0, 0.3003]], "relaxed_in": "r²SCAN+U (U = 2.4 eV on Ni)", "starting_structure": "a calculated one from the Materials Project"}, "ground_state": {"method": "r²SCAN+U", "program": "our DFT code", "energy_above_hull_meV_per_atom": 24, "magnetic_order": "antiferromagnetic"}, "run_times": {"this_property": ["Our DFT code, r²SCAN+U single point with Bader charges (20 atoms, 240 k-points, spin-polarised): 48 s on 16 vCPUs (Intel Xeon)."]}}